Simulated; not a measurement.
{"formula": "Rh5Zn2Sn", "space_group": "I4/mmm", "property": "orbital make-up of the electronic states", "method": {"name": "r²SCAN, with Löwdin's projections of the states", "program": "our DFT code", "known_error": "In our tests on 61 crystals, our DFT code and VASP agreed within 0.05 eV on a centre and 1 point on a share nine times in ten, but another choice of orbitals often changes a share by 10 to 60% of itself, and typically moves a centre by 0.1 eV, or by 0.3 for an early metal's d and 0.7 for a metal's p."}, "notes": ["Our DFT code projects the states on free atoms' orbitals, made orthogonal by Löwdin's method, and our own script averages over energy, so counts and shares are approximate.", "A shell's centre is the mean energy of the middle 80% of its filled states, over all its element's atoms, and its marks are the means around their 10% and 90% points. Its count includes its share of the bonds, so a formally empty shell has one too.", "In our tests against measurement (in arXiv:1505.05245 and arXiv:2007.11150), r²SCAN put the d states of Zn and Cd 1.6 to 3.2 eV too high.", "Energies are from the Fermi level, and states are counted down to −12 eV, or −17 for Zn 3d, Sn 5s and Sn 5p. A shell may have gaps between its marks, so its centre is a mean and needn't be a level. Weight in a distant band can pull a mark far out, and the centre too.", "Densities of states are of both spins, and are converged to about 5%, except beside narrow peaks and in dips. Those at the Fermi level are averaged over about 0.1 eV, so beside a steep edge they take in its tail.", "The rest of the states lies in shells that aren't named, such as most elements' outer s, or in no orbital, as between the atoms. Most metals' empty p shells aren't projected on, so their neighbours' counts and shares take in part of that weight.", "These states are calculated without spin–orbit coupling, which would split Sn 5p."], "structure": {"cell": {"a": 4.039, "c": 13.939}, "sites": [["Rh", "2a", 0, 0, 0], ["Rh", "8g", 0, 0.5, 0.132], ["Zn", "4e", 0, 0, 0.2494], ["Sn", "2b", 0, 0, 0.5]], "relaxed_in": "r²SCAN", "starting_structure": "a calculated one from the Alexandria database"}, "values": {"filled_shells": {"Rh 4d": {"electrons_per_atom": 8.4, "centre_eV": -2.33, "lower_mark_eV": -4.7, "upper_mark_eV": -0.6}, "Zn 3d": {"electrons_per_atom": 10.0, "centre_eV": -6.91, "lower_mark_eV": -7.3, "upper_mark_eV": -6.0}, "Sn 5s": {"electrons_per_atom": 1.3, "centre_eV": -8.27, "lower_mark_eV": -9.7, "upper_mark_eV": -2.3}, "Sn 5p": {"electrons_per_atom": 2.5, "centre_eV": -4.21, "lower_mark_eV": -6.0, "upper_mark_eV": -1.6}}, "states_at_the_fermi_level_per_eV_per_atom": 0.51, "mean_states_per_eV_per_atom_in_ranges_from_the_fermi_level": {"−1.5 to 0 eV": 1.4, "−0.3 to 0 eV": 0.72, "0 to 0.3 eV": 0.41, "0 to 1.5 eV": 0.45}, "shares_at_the_fermi_level_percent": {"Rh 4d": 75, "Sn 5p": 4, "Sn 5s": 3, "Zn 3d": 1, "the rest": 17}, "states_at_the_fermi_level_per_eV_per_atom_of_its_element": {"Rh 4d": 0.61, "Zn 3d": 0.018, "Sn 5s": 0.14, "Sn 5p": 0.16}}, "ground_state": {"method": "r²SCAN", "program": "our DFT code", "energy_above_hull_meV_per_atom": 65, "magnetic_order": "none"}, "notes_on_the_results": {"notes": ["Within 1.5 eV of the Fermi level the density of states, per eV and atom and averaged over about 0.1 eV, is highest (1.80) at −1.10 eV. Within 1.5 eV of the Fermi level it is lowest (0.28) at the upper end of that range."]}, "run_times": {"this_property": ["Our DFT code, r²SCAN single point with density of states (8 atoms, 9×9×9 k-mesh, 17×17×17 k-mesh for the density of states): 25 s on 16 vCPUs (Intel Xeon)."]}}